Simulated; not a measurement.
{"formula": "Ca3Mn(SO4)2(OH)6·3H2O", "space_group": "P6_3/mmc", "property": "refractive index and optical absorption", "method": {"name": "r²SCAN+U by independent particles, moved to HSE06's gap, without excitons, local fields, phonons or spin–orbit coupling", "program": "dft", "known_error": "We have no test on magnets, and in our tests on 54 other crystals with direct gaps over 1.2 eV, it missed the refractive index measured below the gap by 3% on average."}, "notes": ["In a magnet one shift for all transitions is crude, and those within an ion's own shell, which colour many such crystals, are missing.", "The onsets share the error of HSE06's gap. In our tests on 44 magnetic insulators of 3d metals, HSE06 missed the measured gap, mostly an edge of absorption, by 0.7 eV on average, and was usually too wide.", "The remaining notes are on the crystal's structure and ground state.", "The crystal's relaxation began in space group P-62c with 70 atoms in the primitive cell, and ended within 0.03 Å of the higher symmetry of space group P6_3/mmc.", "In our tests on oxides, the gap in r²SCAN with a U missed measured ones by 0.5 eV on average, and was about as often too wide as too narrow.", "r²SCAN+U can choose the wrong magnetic order, or give one to a crystal that really has none."], "caution": "The crystal's structure or ground state is in some doubt; see the notes after the results.", "structure": {"cell": {"a": 8.484, "c": 10.794}, "sites": [["Ca", "6h", 0.1514, 0.3028, 0.25], ["Mn", "2a", 0, 0, 0], ["H", "12k", 0.156, 0.312, 0.5584], ["H", "12k", 0.4495, 0.899, 0.6808], ["S", "4f", "1/3", "2/3", 0.025], ["O", "4f", "1/3", "2/3", 0.6125], ["O", "6h", 0.5076, 0.0152, 0.25], ["O", "12k", 0.1017, 0.2034, 0.6105], ["O", "12k", 0.2381, 0.4762, 0.0683]], "relaxed_in": "r²SCAN+U (U = 1.7 eV on Mn)", "starting_structure": "a measured one from the Crystallography Open Database"}, "values": {"refractive_index_at_long_wavelengths": 1.65, "electronic_permittivity": 2.71, "refractive_index_at_589_nm": 1.67, "refractive_index_at_589_nm_by_polarisation": {"across c": 1.66, "along c": 1.69}, "birefringence_at_long_wavelengths": 0.029, "birefringence_at_589_nm": 0.031, "abbe_number": 42, "onset_of_direct_absorption_at_1_per_μm_eV": 4.91, "onset_above_band_gap_eV": 0.28, "onset_of_direct_absorption_at_10_per_μm_eV": 5.3, "direct_absorption_at_589_nm_per_μm": 0, "efficiency_of_an_ideal_solar_cell_0.5_μm_thick_by_direct_absorption_percent": 0.0}, "measured": ["Measured on Ca3Mn(SO4)2(OH)6(H2O)3 (despujolsite, P-62c): refractive index 1.682 (single crystal, at 589 nm, along c).", "Measured on Ca3Mn(SO4)2(OH)6(H2O)3 (despujolsite, P-62c): refractive index 1.656 (single crystal, at 589 nm, in the basal plane).", "Measured on Ca3Mn(OH)6(SO4)2(H2O)3 (P-62c): refractive index 1.682 (at 589 nm, greatest principal value).", "Measured on Ca3Mn(OH)6(SO4)2(H2O)3 (P-62c): refractive index 1.656 (at 589 nm, middle principal value)."], "ground_state": {"method": "r²SCAN+U", "program": "dft", "energy_above_hull_meV_per_atom": 0, "magnetic_order": "antiferromagnetic", "kind_of_order_is_decided_in_this_method": false}, "notes_on_the_results": {"notes": ["Every transition is moved up by 1.32 eV, which makes the least direct gap 4.67 eV, as in HSE06. The band gap in HSE06 is 4.63 eV, and without phonons nothing is absorbed between the two.", "The transition across r²SCAN+U's least direct gap, at Γ, is forbidden or nearly so: its Kane energy 2|p|²/m is under 0.01 eV. The first transition at that point whose mean Kane energy is 1 eV or more lies 0.69 eV higher.", "Some polarisation reaches 1 per μm at 4.78 eV, and at 4.92 eV all of them do, a spread of 0.14 eV. By axis, it is first reached at 4.92 eV across c and 4.78 eV along c. In between, the strongest absorption falls back to 0.80 per μm, at 4.88 eV.", "Up to 12 eV, the mean ε₂, smoothed by 0.1 eV, has 7 peaks, of which the lowest in energy and the most prominent are 2.2 at 5.4 eV, 1.9 at 7.1 eV, 0.97 at 8.9 eV and 3.3 at 11.4 eV.", "The remaining notes are on the crystal's structure and ground state.", "The magnetic order is undecided, since the lowest states are too close to rank with confidence.", "The gap depends on the order: in r²SCAN+U and on the same k-points, another state, with a net moment of 3.0 μB per formula unit, has a gap that is 0.18 eV narrower."]}, "run_times": {"this_property": ["HSE06 single point with band energies (70 atoms, 18 k-points, bands at 2 k-points, spin-polarised): 89 s on 32 vCPUs (AMD EPYC).", "r²SCAN+U single point with independent-particle optics (70 atoms, 100 k-points, 376 bands, k·p interpolation between the k-points, spin-polarised): 2.6 min on 16 vCPUs (AMD EPYC).", "r²SCAN+U single point with independent-particle optics (70 atoms, 100 k-points, 1 k-point for the optics, 137 empty bands, spin-polarised): 1.8 min on 16 vCPUs (AMD EPYC).", "Together these used 2.0 vCPU-hours."]}}